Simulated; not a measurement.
{"formula": "Ge(SO4)2", "space_group": "C2/c", "property": "Bader charges", "method": {"name": "r²SCAN+rVV10, with Bader's analysis of the density", "program": "our DFT code", "known_error": "In our tests on over 100 crystals, our DFT code's and VASP's mean charges of an element differed by 0.01 e in the median, and by about 0.3 e at most, in perchlorates, where our DFT code's match a calculation with all the electrons."}, "notes": ["A Bader charge is not an oxidation state: in a salt it's usually smaller, and in an alloy it also counts how the atoms share the space.", "Our own script averages the atoms' charges, and gives any maximum of the density on a bond between two like atoms of a non-metal or metalloid to those atoms.", "The remaining notes are on the crystal's structure and ground state.", "The gap in r²SCAN+rVV10 is typically 20 to 30% too narrow, by our tests."], "structure": {"cell": {"a": 12.419, "b": 6.694, "c": 8.568, "beta": 127.56}, "sites": [["Ge", "4e", 0, 0.0124, 0.25], ["S", "8f", 0.0892, 0.2385, 0.5446], ["O", "8f", 0.0532, 0.2194, 0.1474], ["O", "8f", 0.0869, 0.1871, 0.7147], ["O", "8f", 0.1536, 0.0632, 0.511], ["O", "8f", 0.1535, 0.4249, 0.5804]], "relaxed_in": "r²SCAN+rVV10", "starting_structure": "a calculated one from the Alexandria database"}, "values": {"mean_charges_e": {"Ge": 2.59, "S": 4.0, "O": -1.32}, "mean_basin_volumes_Å3": {"Ge": 6.2, "S": 3.7, "O": 15.4}}, "ground_state": {"method": "r²SCAN+rVV10", "program": "our DFT code", "energy_above_hull_meV_per_atom": 67, "magnetic_order": "none"}, "notes_on_the_results": {"notes": ["The basins leave out 3% of the cell, where the density is under 0.001 electrons per bohr³.", "The remaining notes are on the crystal's structure and ground state.", "The crystal lies 67 meV per atom above another structure of this formula, one from our own calculations in space group P-3, whose strongest bonds, judged by their lengths, form layers."]}, "run_times": {"this_property": ["Our DFT code, r²SCAN+rVV10 single point with Bader charges (22 atoms, 144 k-points): 19 s on 16 vCPUs (AMD EPYC)."]}}